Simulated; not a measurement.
{"film": "amorphous In–Zn oxide (In:Zn = 2:1)", "defect": "an oxygen vacancy", "method": "Plane-wave PAW DFT in VASP 6.6.1, with the potentials In_d, Ga_d_GW, Zn, O and H, at 450 eV, in a periodic amorphous cell of about 72 metal atoms, made self-consistent at the one k-point (¼, ¼, ¼). Each run begins with a rough one in PBEsol, which in a charged cell gives a BRMIX warning, as it starts from neutral atoms. Every run is a single point at a structure that r²SCAN relaxed in our DFT code, in a cell that a learned potential had quenched. A defect's structure is a minimum from a search about one site. It needn't be the lowest there, nor its charge the stable one. The cell has one defect for about 100 O, and a uniform background cancels any charge. Its O are matched to the perfect film's by the least movement, which also names any vacant site, and a distance from the defect is from the nearest of that site and its H. r²SCAN and LAK are meta-GGAs, and HSE06 is a screened hybrid. A shift is a core electron's binding energy, as XPS sees it, less its element's mean in the perfect cell. An initial-state shift has no hole, and is that of the depth of r²SCAN's 1s level, for the metals too. A shift with the hole comes from the cost in total energy of taking an electron from one atom's O 1s, In 3d, Ga 2p or Zn 2p shell and out of the cell, while the valence electrons relax, without spin, and the atoms and the other core electrons are held. That cost less the 1s level's depth is set against its mean over eight O, or two atoms of that metal, drawn at random from the perfect cell, and the difference is added to the initial-state shift. A defect's cell is aligned with the perfect one on the levels of the half of the atoms that lie furthest from the defect. The atoms described are any hydroxyl's O, the nearest metal to any H on metal and, where electrons are trapped, the nearby metal or pair of metals whose spheres gain most s electrons in r²SCAN. Beside an H, those must also match the metals that hold the electrons in our DFT code. If that leaves no O or no metal, the most changed one is added, which is that within 4 Å whose 1s level the defect moves most, up or down. In, Ga and Zn count as bonded to O within 2.65, 2.35 and 2.5 Å, and to H within 2.45, 2.2 and 2.25, and H to O within 1.3.", "film's_making": "The film is modelled by 8 cubic, periodic and stoichiometric cells of 168 atoms, with no surface and no hydrogen of their own. A learned potential cooled each from a melt, at 30 K/ps from 1,900 to 700 K, at no pressure. Most compositions were cooled more slowly, but those like this one then tend to crystallise. r²SCAN relaxed the cells to zero pressure, though a cube keeps a shear stress of about 1 GPa, and aged them: it put a vacancy (neutral, and +2) or a proton at each O, or a hydride beside each metal atom, relaxed, undid that and relaxed again, and kept any form that was over 0.04 eV lower with no O–O or metal–metal bond. A wider search can still find lower ones. A sputtered or ALD film isn't made so, and its structure may differ.", "known_errors": "An initial-state shift can have the wrong sign beside a defect: in our first 450 or so defects, r²SCAN's hole added 0.4 to 1.0 eV at a hydroxyl, and took 0.3 to 1.0 eV from a metal with trapped electrons, 0.2 ± 0.1 from a hydride's metal and 0.1 ± 0.2 from an O beside a vacancy. Beside a charged defect that was alone, with no free carriers, the shifts would be roughly 0.2 eV higher for each positive charge and lower for each negative one, which can be 100% of them, and that isn't added. The few drawn atoms leave the zero of the shifts with a hole unsure by about 0.04 eV, or 8% of a shift of 0.5 eV. In five defects' cells, a cutoff of 600 eV or four k-points moved r²SCAN's shifts by at most 0.01 eV, or 2% of their mean size. Between gases, such shifts were within about 5% of those of PySCF with all electrons, though each metal had only two or three gases. No larger cell was tried, and no second code has repeated a film.", "lab_check": "Against hydroxyls' measured O 1s shifts in eight crystalline hydroxides and oxyhydroxides, r²SCAN's were 14% (0.16 eV) off on average, mostly too small, which passes our bar of 25%. LAK's and HSE06's were 12% off. In amorphous InGaZnO₄, ZnGa₂O₄ and ZnAl₂O₄, seven separations of O 1s from a metal's line, less the same in that metal's own oxide, were 92% (0.23 eV) off in r²SCAN, which misses that bar, though the sources themselves scatter by 0.1 to 0.3 eV. The shifts of metal–metal bonds in GaSe and InSe had the right sign and were 33% too small, but are too few for a test. No shift at a vacancy or a hydride was checked.", "series": "XPS shifts: oxygen vacancies in amorphous In–Zn oxide (In:Zn = 2:1)", "cell": {"name": "cell 1, site 102, from a later search", "atoms_with_no_defect": "In48 Zn24 O96", "side_Å": 13.05, "film's_density_g/cm³": 6.48}, "charge": "+2", "metals_about_the_vacant_site_in_the_perfect_film": "In3Zn", "atoms_within_4_Å_of_the_defect_or_described_below,_by_their_numbers_in_this_cell,_xyz_in_Å": "the vacant site: 0.00 0.00 0.00; O 110: 0.14 1.05 -1.36; Zn 58: -1.79 0.27 -0.91; In 35: 0.95 -2.03 0.83; In 6: 2.21 0.57 -0.98; O 79: 0.99 -0.46 2.26; In 26: -1.35 1.12 1.91; O 102: 0.71 -2.35 -1.20; O 149: -1.42 2.60 0.48; O 73: 2.86 -0.86 0.32; O 111: -2.92 0.18 0.72; O 104: -1.16 -2.65 1.05; O 163: 1.99 2.45 0.21; O 128: -2.36 -1.68 -1.30; In 23: 0.22 3.20 -0.74; O 88: -2.41 0.83 -2.65; O 99: -1.51 -0.40 3.36; O 98: 0.17 2.07 3.09; In 28: -1.10 -3.38 -1.12; In 19: -0.44 1.52 -3.39; O 137: 2.43 -0.66 -2.79; In 18: 3.10 -0.51 2.37; O 105: -0.35 -0.65 -3.91; In 13: -3.38 -2.07 0.52", "about_this_form": ["A wider search in r²SCAN has since found a lower form at this site and charge."], "atoms": [{"line": "O 1s of atom 110", "is": "the most changed O within 4 Å", "neighbours_(and_how_many_O_each_metal_has)": "Zn at 2.13 Å (4 O), In at 2.16 Å (6 O), In at 2.16 Å (5 O), In at 2.24 Å (6 O)", "from_the_defect_Å": 1.73, "in_the_perfect_film": "In at 2.03 Å (6 O), In at 2.07 Å (6 O), In at 2.13 Å (6 O)", "moved_from_there_Å": 1.38, "initial-state_shift_in_r²SCAN_eV": 0.63, "of_which_the_change_from_the_perfect_film_eV": 0.96, "shift_with_the_hole_eV": {"r²SCAN": 0.49, "LAK": 0.53, "HSE06": 0.52}}, {"line": "In 3d of atom 6", "is": "the most changed metal within 4 Å", "neighbours": "O at 2.04, 2.15, 2.16, 2.21 and 2.24 Å; nearest metal Zn at 3.15 Å", "from_the_defect_Å": 2.49, "in_the_perfect_film": "O at 2.05, 2.07, 2.21, 2.24, 2.29 and 2.42 Å; nearest metal Zn at 3.08 Å", "moved_from_there_Å": 0.12, "initial-state_shift_in_r²SCAN_eV": 0.28, "of_which_the_change_from_the_perfect_film_eV": 0.59, "shift_with_the_hole_eV": {"r²SCAN": 0.23, "LAK": 0.22, "HSE06": 0.28}}], "other_atoms_within_4_Å": {"columns": "the atom (and its neighbours), its distance from the defect in Å, its initial-state shift in r²SCAN, and the change in that from the perfect film, in eV", "rows": ["Zn 58 (4 O) 2.03 0.68 0.58", "In 35 (5 O, was 6 O) 2.40 0.09 0.49", "O 79 (In3) 2.51 0.13 0.56", "In 26 (5 O, was 6 O) 2.60 0.36 0.40", "O 102 (In3) 2.73 -0.35 0.25", "O 149 (In3) 3.00 0.17 0.38", "O 73 (In3) 3.00 -0.08 0.32", "O 111 (In3Zn) 3.01 0.60 0.55", "O 104 (In3Zn2) 3.07 -0.02 0.23", "O 163 (In3Zn) 3.17 0.46 0.49", "O 128 (In3Zn) 3.18 0.16 0.09", "In 23 (6 O) 3.29 0.24 0.37", "O 88 (In2Zn2) 3.68 0.08 -0.19", "O 99 (In3Zn) 3.70 0.30 0.17", "O 98 (In4) 3.72 0.19 0.06", "In 28 (5 O) 3.73 -0.25 0.12", "In 19 (6 O) 3.74 0.16 0.24", "O 137 (In3Zn) 3.76 0.66 0.23", "In 18 (5 O) 3.93 0.06 0.20", "O 105 (In4) 3.98 0.26 0.14", "In 13 (6 O) 4.00 0.04 0.19"]}, "initial-state_shifts_in_r²SCAN_of_the_cell's_95_O": {"mean_change_from_the_perfect_film_of_the_14_within_4_Å_eV": 0.3, "greatest_eV": {"here": 0.96, "at_the_same_sites_in_the_perfect_film": 0.78}, "number_over_+0.8_eV": {"here": 1, "at_the_same_sites_in_the_perfect_film": 0}}, "rough_addition_to_the_shifts_beside_the_defect_if_it_were_alone,_with_no_background_or_free_carriers,_as_a_point_charge_in_the_film's_calculated_static_permittivity_eV": 0.36, "mean_seconds_for_one_hole_on_16_vCPUs,_with_the_last_two_starting_from_r²SCAN's_orbitals": {"the start in PBEsol": 239, "r²SCAN": 478, "LAK": 522, "HSE06": 2214}, "run_times": ["r²SCAN ground state, with core levels and field gradients, in VASP, 2 runs (167 to 168 atoms): 554 to 677 s each on 16 vCPUs (AMD EPYC, Intel Xeon).", "single points with a core hole in r²SCAN, then LAK, then HSE06, in VASP, 2 runs (167 atoms): 2,819 to 4,091 s each on 16 vCPUs (AMD EPYC, Intel Xeon).", "LAK ground state, with core levels and field gradients, in VASP (167 atoms): 657 s on 16 vCPUs (Intel Xeon).", "HSE06 ground state, with core levels and field gradients, in VASP (167 atoms): 2,744 s on 16 vCPUs (AMD EPYC)."]}